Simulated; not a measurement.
{"formula": "NdRh3B", "space_group": "Pm-3m", "property": "electric field gradients and quadrupole couplings", "method": {"name": "r²SCAN", "program": "our DFT code", "known_error": "In our tests on 74 crystals, none a known magnet or with a U, 83 quadrupole couplings lay typically 10% from the measured ones, but small ones can be far off, and in four salts with nearly degenerate d orbitals Fe's Mössbauer splittings were mostly 1.6 to 3 times too large."}, "notes": ["The gradients are for atoms at rest. Vzz is the tensor's principal value of largest size.", "The gradients are those of the magnetic state, whose order, uneven filling of the orbitals or slight distortion can give a site a gradient or an asymmetry that the structure's symmetry forbids. Where it makes a site's atoms differ, the largest is given.", "In our tests on five metals of lanthanides with 4f in the core, each relaxed in both codes, our DFT code's and VASP's gradients at atoms other than the lanthanide and Pt differed by up to a quarter, and small ones and their asymmetries by more.", "The remaining notes are on the crystal's structure and ground state.", "Nd is calculated as trivalent, with its 4f electrons held in the core, so their moment and levels are left out. Its PAW file is pslibrary's, regenerated with an added f projector that was set by agreement with VASP."], "caution": "The crystal's structure or ground state is in some doubt; see the notes after the results.", "structure": {"cell": {"a": 4.23}, "sites": [["Nd", "1a", 0, 0, 0], ["Rh", "3c", 0, 0.5, 0.5], ["B", "1b", 0.5, 0.5, 0.5]], "relaxed_in": "r²SCAN", "starting_structure": "a measured one from the Crystallography Open Database"}, "values": {"sites": {"Nd": {"Vzz_1e21_V_per_m2": 0.0}, "Rh": {"Vzz_1e21_V_per_m2": -4.29, "asymmetry": 0.0, "Vzz_axis": "along ⟨100⟩ (towards a neighbouring B)"}, "B": {"Vzz_1e21_V_per_m2": 0.0}}}, "ground_state": {"method": "r²SCAN", "program": "our DFT code", "energy_above_hull_meV_per_atom": 0, "magnetic_order_without_4f_moments": "ferromagnetic", "kind_of_order_is_decided_in_this_method": false}, "notes_on_the_results": {"notes": ["Among the atoms of Rh, Vzz lies along 3 different directions.", "By Löwdin's projections, Rh's d orbitals hold 8.30 electrons, and dxy + dx²−y² − (dxz + dyz)/2 − dz² is +0.37, with z along the axis of Vzz. These counts move charge from anions to cations, so they compare only between sites with like neighbours, and to about 0.03 electron. A positive imbalance makes Vzz more positive, but uneven p orbitals, which aren't counted, often outweigh it.", "The remaining notes are on the crystal's structure and ground state.", "The magnetic order is undecided, since the lowest states are too close to rank with confidence. DFT often gives a metal weak moments, outside its 4f shells, that the real one lacks, so this one's may not be real."]}, "run_times": {"this_property": ["Our DFT code, r²SCAN single point with electric field gradients, 2 runs (5 atoms, spin-polarised): 25 s (2,916 k-points) and 40 s (5,324 k-points) on 4 vCPUs (AMD EPYC).", "Our DFT code, r²SCAN single point (5 atoms, 1,372 k-points, spin-polarised): 19 s on 4 vCPUs (AMD EPYC).", "Together these used 5.6 vCPU-minutes."]}}